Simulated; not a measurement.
{"material": "amorphous Si₀.₆Hf₀.₄O₂ on Ge", "family": "amorphous insulators on silicon, germanium and other cubic channels", "design": {"channel": "Ge", "host": "Si", "guest": "Hf", "share": 0.4, "nitrogen": 0}, "what": "one periodic stack of amorphous Si₀.₆Hf₀.₄O₂ and Ge(001), with two interfaces", "formula": "Hf18Ge88O106Si27", "method": "A stack is periodic, with two abrupt interfaces on Ge(001), and has no native oxide, interlayer, hydrogen or fixed charge. The insulator has just enough extra anions to take the electrons of the faces' cut bonds. The insulator was melted and quenched between the faces by the learned potential PET-MAD, with every mass set to 25 u, under restraints that keep the channel whole, its back bonds free of anions, the anions apart and the film unpolarised. Then r²SCAN relaxed it for up to about eight steps at one k-point, with the channel's inner planes held, and lined up the two sides by the potentials at their atoms. The insulator's edges are medians over 6 cells of the glass alone, which PET-MAD quenched and r²SCAN relaxed. They are from PBE0 with 1/ε∞ of exact exchange, in one snapshot of PET-MAD's zero-point and 300 K vibrations. The channel's edges are HSE06's at r²SCAN's lattice, with the valence edge raised as spin–orbit coupling raises r²SCAN's. The code is our DFT code, but for the channel's lattice and spin–orbit shift and the glass's ε∞, which are VASP's.", "check_against_measurements": {"summary": "This method failed its check, against internal photoemission from one group on 12 channels and photoemission from seven groups on silicon. Between channels, a change in the insulator's conduction edge over the channel's valence edge was 0.68 eV off (root mean square), where 0.5 was allowed and predicting no change gives 0.70. A change of insulator was 0.69 eV off for electrons, against 0.64, and 0.87 for holes, against 0.92. Without silica, both were about twice as far off as predicting no change. Against internal photoemission, the conduction edges of insulators other than silica lay 0.5 eV too low on silicon, on average, and 0.5 eV too high on germanium. Barriers for holes were 0.7 eV too high on average, and Al₂O₃'s and HfO₂'s on silicon 0.9 to 2.3 eV too high. Nine of the alloy channels weren't compared, SiGe among them. The channel's gap, which the barrier for electrons subtracts, is unchecked, as are the density, the permittivity and the bonds.", "properties": {}}, "caveats": ["The potential feels no long-range field, and it sets where the ions near the interface end up, and so the interface's dipole. Melting eight pairs again in r²SCAN moved their mean barriers by up to 0.7 eV, and the standard errors leave that out.", "A stack has a gap if r²SCAN gives it over 0.3 eV at its one k-point. The others are averaged in, and the mean is unsound if they are the majority.", "By our own rule, a cell is partly crystallised if its cations' strongest Bragg peak is over half a perfect crystal's. Glassy ones have 0.15 to 0.4 of it, and some lie between.", "The hybrid's gaps of these glasses can miss those of real films by about 2 eV either way. Silica's is 9.9 eV against a measured 8.9 (Afanas'ev and Stesmans, 2000)."], "this_stack": {"electron_barrier_ev": 3.571, "hole_barrier_ev": 3.791, "r2scan_gap_at_one_k_point_ev": 0.972}, "mean_of_all_stacks": {"electron_barrier_ev": 3.503, "hole_barrier_ev": 3.859, "percent_with_a_gap": 100.0}, "partly_crystallised": false, "strongest_bragg_peak_of_the_cations": 0.224, "mean_atom_of_the_channel_faces": {"bonds_to_insulator_anions": 2.0, "bonds_to_insulator_cations": 0.0, "bonds_along_the_face": 0.0, "share_with_under_four_bonds": 0.0}, "largest_force_left_ev_angstrom": 0.067, "quench_ps": 13.8, "structure_from_learned_potential": {"lattice_angstrom": [[11.361, 0.0, 0.0], [0.0, 11.361, 0.0], [0.0, 0.0, 34.825]], "sites_fractional": [["Ge", 0.9925, 0.977, 0.4021], ["Ge", 0.2908, 0.2727, 0.4098], ["Ge", 0.9966, 0.4942, 0.4112], ["Ge", 0.2707, 0.7794, 0.4053], ["Ge", 0.4776, 0.9888, 0.4081], ["Ge", 0.7737, 0.2829, 0.408], ["Ge", 0.4919, 0.4851, 0.4068], ["Ge", 0.7766, 0.7703, 0.4057], ["Ge", 0.1355, 0.377, 0.3719], ["Ge", 0.3799, 0.1295, 0.3658], ["Ge", 0.1283, 0.8712, 0.3618], ["Ge", 0.3787, 0.6287, 0.3688], ["Ge", 0.6282, 0.3762, 0.3662], ["Ge", 0.8786, 0.1319, 0.3691], ["Ge", 0.626, 0.8812, 0.3691], ["Ge", 0.8854, 0.6248, 0.3672], ["Ge", 0.0073, 0.2533, 0.3286], ["Ge", 0.2521, 0.0056, 0.3256], ["Ge", 0.0011, 0.7478, 0.3244], ["Ge", 0.2519, 0.5035, 0.3283], ["Ge", 0.5049, 0.2512, 0.3258], ["Ge", 0.7527, 0.0057, 0.3279], ["Ge", 0.5046, 0.7515, 0.3277], ["Ge", 0.7524, 0.5039, 0.327], ["Ge", 0.125, 0.125, 0.2854], ["Ge", 0.375, 0.375, 0.2854], ["Ge", 0.125, 0.625, 0.2854], ["Ge", 0.375, 0.875, 0.2854], ["Ge", 0.625, 0.125, 0.2854], ["Ge", 0.875, 0.375, 0.2854], ["Ge", 0.625, 0.625, 0.2854], ["Ge", 0.875, 0.875, 0.2854], ["Ge", 0.0, 0.0, 0.2447], ["Ge", 0.25, 0.25, 0.2447], ["Ge", 0.0, 0.5, 0.2447], ["Ge", 0.25, 0.75, 0.2447], ["Ge", 0.5, 0.0, 0.2447], ["Ge", 0.75, 0.25, 0.2447], ["Ge", 0.5, 0.5, 0.2447], ["Ge", 0.75, 0.75, 0.2447], ["Ge", 0.125, 0.375, 0.2039], ["Ge", 0.375, 0.125, 0.2039], ["Ge", 0.125, 0.875, 0.2039], ["Ge", 0.375, 0.625, 0.2039], ["Ge", 0.625, 0.375, 0.2039], ["Ge", 0.875, 0.125, 0.2039], ["Ge", 0.625, 0.875, 0.2039], ["Ge", 0.875, 0.625, 0.2039], ["Ge", 0.0, 0.25, 0.1631], ["Ge", 0.25, 0.0, 0.1631], ["Ge", 0.0, 0.75, 0.1631], ["Ge", 0.25, 0.5, 0.1631], ["Ge", 0.5, 0.25, 0.1631], ["Ge", 0.75, 0.0, 0.1631], ["Ge", 0.5, 0.75, 0.1631], ["Ge", 0.75, 0.5, 0.1631], ["Ge", 0.125, 0.125, 0.1223], ["Ge", 0.375, 0.375, 0.1223], ["Ge", 0.125, 0.625, 0.1223], ["Ge", 0.375, 0.875, 0.1223], ["Ge", 0.625, 0.125, 0.1223], ["Ge", 0.875, 0.375, 0.1223], ["Ge", 0.625, 0.625, 0.1223], ["Ge", 0.875, 0.875, 0.1223], ["Ge", 0.9987, 0.9999, 0.0794], ["Ge", 0.2487, 0.2511, 0.082], ["Ge", 0.0075, 0.4946, 0.0796], ["Ge", 0.2539, 0.7466, 0.0791], ["Ge", 0.5008, 0.9975, 0.0821], ["Ge", 0.7528, 0.2536, 0.0819], ["Ge", 0.4999, 0.5032, 0.082], ["Ge", 0.7565, 0.7514, 0.0813], ["Ge", 0.1401, 0.3757, 0.0365], ["Ge", 0.3765, 0.1273, 0.044], ["Ge", 0.1312, 0.8755, 0.0389], ["Ge", 0.3876, 0.6257, 0.0371], ["Ge", 0.6323, 0.385, 0.0433], ["Ge", 0.8753, 0.136, 0.0391], ["Ge", 0.638, 0.8888, 0.0417], ["Ge", 0.8853, 0.6247, 0.0413], ["Ge", 0.0279, 0.2315, 0.9972], ["Ge", 0.2485, 0.0163, 0.0009], ["Ge", 0.0004, 0.7531, 0.9992], ["Ge", 0.3008, 0.4655, 0.9958], ["Ge", 0.5009, 0.2595, 0.0079], ["Ge", 0.7086, 0.0586, 0.0005], ["Ge", 0.5441, 0.7385, 0.0031], ["Ge", 0.7438, 0.5208, 0.0015], ["O", 0.7318, 0.7728, 0.8472], ["O", 0.7353, 0.5298, 0.4988], ["O", 0.4691, 0.163, 0.8871], ["O", 0.0777, 0.8978, 0.7584], ["O", 0.6836, 0.3709, 0.8843], ["O", 0.6675, 0.6984, 0.7301], ["O", 0.3523, 0.093, 0.6541], ["O", 0.1381, 0.5919, 0.8478], ["O", 0.371, 0.9552, 0.8778], ["O", 0.796, 0.4143, 0.5636], ["Si", 0.2022, 0.718, 0.8558], ["Si", 0.0036, 0.5622, 0.8326], ["O", 0.2498, 0.6897, 0.6925], ["O", 0.3165, 0.9796, 0.9575], ["Si", 0.7569, 0.8881, 0.8217], ["O", 0.7848, 0.8629, 0.6771], ["O", 0.0955, 0.7305, 0.583], ["O", 0.6171, 0.1745, 0.5388], ["Si", 0.6429, 0.1584, 0.5847], ["Hf", 0.92, 0.0592, 0.5774], ["Hf", 0.1465, 0.7188, 0.6487], ["O", 0.8091, 0.4671, 0.9594], ["O", 0.2374, 0.7194, 0.9031], ["O", 0.876, 0.3987, 0.4188], ["O", 0.0262, 0.2842, 0.6689], ["O", 0.5222, 0.8217, 0.9613], ["O", 0.878, 0.954, 0.8425], ["O", 0.907, 0.3806, 0.4997], ["Si", 0.8677, 0.7564, 0.6638], ["O", 0.7458, 0.1154, 0.7485], ["O", 0.8463, 0.6327, 0.6882], ["Hf", 0.4664, 0.6649, 0.603], ["Si", 0.6268, 0.7867, 0.534], ["O", 0.5827, 0.0657, 0.6751], ["O", 0.0875, 0.5525, 0.6417], ["Hf", 0.4637, 0.8443, 0.8332], ["O", 0.6132, 0.209, 0.8144], ["O", 0.4032, 0.3541, 0.9801], ["O", 0.3752, 0.8803, 0.4243], ["Si", 0.2416, 0.0051, 0.5402], ["O", 0.5245, 0.0615, 0.4493], ["O", 0.1048, 0.0005, 0.4366], ["O", 0.737, 0.2345, 0.4532], ["O", 0.6766, 0.2812, 0.6069], ["O", 0.2311, 0.8622, 0.6319], ["O", 0.2404, 0.5255, 0.9523], ["Hf", 0.8828, 0.2115, 0.4878], ["Si", 0.5713, 0.7888, 0.7473], ["O", 0.3143, 0.6672, 0.5761], ["O", 0.3743, 0.0448, 0.5279], ["Si", 0.7474, 0.5865, 0.7202], ["O", 0.4193, 0.9743, 0.7957], ["O", 0.7494, 0.0621, 0.5882], ["O", 0.7706, 0.0262, 0.956], ["O", 0.6391, 0.969, 0.8227], ["O", 0.0166, 0.0725, 0.6289], ["O", 0.6858, 0.6268, 0.9025], ["O", 0.5286, 0.5126, 0.6181], ["O", 0.0436, 0.5587, 0.455], ["O", 0.3306, 0.7355, 0.8367], ["Si", 0.3903, 0.6798, 0.6938], ["Hf", 0.7268, 0.0124, 0.6977], ["O", 0.0046, 0.7899, 0.669], ["O", 0.5411, 0.8055, 0.8867], ["O", 0.4268, 0.5412, 0.6964], ["Si", 0.4844, 0.1397, 0.6509], ["O", 0.8343, 0.4349, 0.639], ["O", 0.2351, 0.1331, 0.9018], ["O", 0.9848, 0.1037, 0.7476], ["O", 0.0688, 0.6862, 0.9582], ["O", 0.0031, 0.1384, 0.8691], ["O", 0.1577, 0.0591, 0.5061], ["O", 0.0288, 0.2016, 0.4583], ["O", 0.8482, 0.7282, 0.6182], ["O", 0.2042, 0.7216, 0.446], ["O", 0.1371, 0.0257, 0.695], ["Si", 0.3352, 0.0927, 0.7878], ["Hf", 0.2005, 0.0243, 0.6402], ["Hf", 0.528, 0.0638, 0.5061], ["O", 0.5999, 0.1616, 0.983], ["O", 0.7699, 0.7701, 0.5317], ["Hf", 0.8622, 0.8682, 0.4906], ["O", 0.9663, 0.6763, 0.8078], ["O", 0.5704, 0.6901, 0.5043], ["O", 0.5225, 0.1204, 0.6058], ["Hf", 0.6257, 0.2163, 0.8691], ["Si", 0.6567, 0.6201, 0.4751], ["O", 0.8774, 0.3114, 0.7541], ["Si", 0.2054, 0.6636, 0.9465], ["O", 0.6048, 0.9157, 0.5167], ["Si", 0.8727, 0.1742, 0.7642], ["O", 0.1956, 0.0518, 0.5807], ["O", 0.8968, 0.2391, 0.6094], ["O", 0.9242, 0.5855, 0.5395], ["O", 0.9368, 0.9036, 0.5485], ["O", 0.0107, 0.4757, 0.7252], ["O", 0.3948, 0.3787, 0.4282], ["O", 0.7425, 0.728, 0.4554], ["O", 0.4438, 0.7288, 0.6531], ["O", 0.9778, 0.9677, 0.9272], ["O", 0.8428, 0.1272, 0.6759], ["O", 0.4464, 0.7619, 0.7268], ["Si", 0.8806, 0.099, 0.8513], ["Hf", 0.9822, 0.4553, 0.6701], ["O", 0.2562, 0.184, 0.4501], ["O", 0.1331, 0.1126, 0.9829], ["Si", 0.1045, 0.6742, 0.4755], ["Hf", 0.5827, 0.08, 0.7781], ["Si", 0.6799, 0.7624, 0.8906], ["O", 0.8842, 0.876, 0.4248], ["O", 0.8666, 0.1609, 0.8101], ["Hf", 0.7876, 0.4914, 0.9035], ["O", 0.7717, 0.8396, 0.9154], ["O", 0.8819, 0.8378, 0.9814], ["Hf", 0.9226, 0.7321, 0.5683], ["Hf", 0.3856, 0.8483, 0.9291], ["O", 0.9983, 0.2511, 0.948], ["O", 0.1729, 0.648, 0.5156], ["O", 0.6406, 0.6278, 0.9856], ["O", 0.2986, 0.745, 0.9689], ["O", 0.9213, 0.5314, 0.8695], ["Si", 0.802, 0.3491, 0.6043], ["Si", 0.9473, 0.1819, 0.6507], ["O", 0.2129, 0.0797, 0.7656], ["O", 0.3112, 0.1391, 0.8312], ["O", 0.769, 0.1235, 0.8783], ["O", 0.8231, 0.8613, 0.7824], ["O", 0.0054, 0.7721, 0.4851], ["Si", 0.1056, 0.0262, 0.7395], ["O", 0.8141, 0.5339, 0.7575], ["O", 0.6127, 0.9268, 0.74], ["O", 0.4346, 0.1619, 0.763], ["Si", 0.1379, 0.1132, 0.4641], ["O", 0.5812, 0.5591, 0.4414], ["Hf", 0.5369, 0.44, 0.669], ["Si", 0.3458, 0.1003, 0.8751], ["Si", 0.208, 0.7291, 0.5527], ["O", 0.552, 0.7652, 0.7924], ["O", 0.4923, 0.275, 0.6656], ["Si", 0.8444, 0.4773, 0.5249], ["Si", 0.9267, 0.4446, 0.7609], ["Hf", 0.9938, 0.8432, 0.8034], ["O", 0.8392, 0.0319, 0.4848], ["O", 0.9922, 0.4534, 0.8022], ["O", 0.9418, 0.1717, 0.5391], ["O", 0.1181, 0.8267, 0.8448], ["O", 0.2391, 0.8607, 0.5381], ["O", 0.6748, 0.482, 0.6999], ["Hf", 0.0727, 0.1153, 0.9198], ["O", 0.5796, 0.7649, 0.5762], ["Si", 0.8546, 0.9173, 0.9432]]}, "structure_after_r2scan": {"lattice_angstrom": [[11.361, 0.0, 0.0], [0.0, 11.361, 0.0], [0.0, 0.0, 34.825]], "sites_fractional": [["Ge", 0.9836, 0.9771, 0.3996], ["Ge", 0.2845, 0.2702, 0.4099], ["Ge", 0.9875, 0.4914, 0.4093], ["Ge", 0.2612, 0.7743, 0.4052], ["Ge", 0.4681, 0.986, 0.4089], ["Ge", 0.7653, 0.2825, 0.4062], ["Ge", 0.4822, 0.4824, 0.4038], ["Ge", 0.7712, 0.7693, 0.4038], ["Ge", 0.1302, 0.375, 0.372], ["Ge", 0.3743, 0.127, 0.3662], ["Ge", 0.1216, 0.8687, 0.3615], ["Ge", 0.3704, 0.6278, 0.3676], ["Ge", 0.621, 0.3746, 0.3648], ["Ge", 0.8722, 0.1332, 0.3682], ["Ge", 0.6194, 0.8808, 0.3697], ["Ge", 0.88, 0.6239, 0.3664], ["Ge", 0.0048, 0.2515, 0.3278], ["Ge", 0.2487, 0.0023, 0.3253], ["Ge", 0.9979, 0.7449, 0.3234], ["Ge", 0.2475, 0.4999, 0.3273], ["Ge", 0.5002, 0.2469, 0.325], ["Ge", 0.749, 0.0029, 0.3275], ["Ge", 0.5012, 0.7499, 0.3272], ["Ge", 0.7492, 0.5013, 0.326], ["Ge", 0.125, 0.125, 0.2854], ["Ge", 0.375, 0.375, 0.2854], ["Ge", 0.125, 0.625, 0.2854], ["Ge", 0.375, 0.875, 0.2854], ["Ge", 0.625, 0.125, 0.2854], ["Ge", 0.875, 0.375, 0.2854], ["Ge", 0.625, 0.625, 0.2854], ["Ge", 0.875, 0.875, 0.2854], ["Ge", 0.0, 0.0, 0.2447], ["Ge", 0.25, 0.25, 0.2447], ["Ge", 0.0, 0.5, 0.2447], ["Ge", 0.25, 0.75, 0.2447], ["Ge", 0.5, 0.0, 0.2447], ["Ge", 0.75, 0.25, 0.2447], ["Ge", 0.5, 0.5, 0.2447], ["Ge", 0.75, 0.75, 0.2447], ["Ge", 0.125, 0.375, 0.2039], ["Ge", 0.375, 0.125, 0.2039], ["Ge", 0.125, 0.875, 0.2039], ["Ge", 0.375, 0.625, 0.2039], ["Ge", 0.625, 0.375, 0.2039], ["Ge", 0.875, 0.125, 0.2039], ["Ge", 0.625, 0.875, 0.2039], ["Ge", 0.875, 0.625, 0.2039], ["Ge", 0.0, 0.25, 0.1631], ["Ge", 0.25, 0.0, 0.1631], ["Ge", 0.0, 0.75, 0.1631], ["Ge", 0.25, 0.5, 0.1631], ["Ge", 0.5, 0.25, 0.1631], ["Ge", 0.75, 0.0, 0.1631], ["Ge", 0.5, 0.75, 0.1631], ["Ge", 0.75, 0.5, 0.1631], ["Ge", 0.125, 0.125, 0.1223], ["Ge", 0.375, 0.375, 0.1223], ["Ge", 0.125, 0.625, 0.1223], ["Ge", 0.375, 0.875, 0.1223], ["Ge", 0.625, 0.125, 0.1223], ["Ge", 0.875, 0.375, 0.1223], ["Ge", 0.625, 0.625, 0.1223], ["Ge", 0.875, 0.875, 0.1223], ["Ge", 0.9974, 0.9984, 0.0798], ["Ge", 0.2457, 0.2518, 0.0825], ["Ge", 0.0055, 0.4945, 0.0803], ["Ge", 0.25, 0.7466, 0.0793], ["Ge", 0.498, 0.9985, 0.0827], ["Ge", 0.7516, 0.2531, 0.0826], ["Ge", 0.4981, 0.5039, 0.0825], ["Ge", 0.7533, 0.7526, 0.0816], ["Ge", 0.1328, 0.3712, 0.0363], ["Ge", 0.3687, 0.1242, 0.0444], ["Ge", 0.1237, 0.8709, 0.0379], ["Ge", 0.3795, 0.6222, 0.0377], ["Ge", 0.6272, 0.3811, 0.0441], ["Ge", 0.8686, 0.1304, 0.0399], ["Ge", 0.6296, 0.8853, 0.0417], ["Ge", 0.8766, 0.6192, 0.0423], ["Ge", 0.0175, 0.2245, 0.9984], ["Ge", 0.2382, 0.0156, 0.0015], ["Ge", 0.9862, 0.7473, 0.0003], ["Ge", 0.2936, 0.4618, 0.9968], ["Ge", 0.4938, 0.2566, 0.0095], ["Ge", 0.7007, 0.0544, 0.0016], ["Ge", 0.5335, 0.7349, 0.0042], ["Ge", 0.734, 0.5167, 0.0021], ["O", 0.701, 0.7606, 0.848], ["O", 0.7151, 0.5264, 0.496], ["O", 0.4348, 0.1525, 0.8882], ["O", 0.0415, 0.8857, 0.7586], ["O", 0.6505, 0.3604, 0.8847], ["O", 0.6301, 0.6834, 0.7298], ["O", 0.3175, 0.0855, 0.6454], ["O", 0.1035, 0.5772, 0.8469], ["O", 0.3415, 0.9431, 0.878], ["O", 0.77, 0.4047, 0.5597], ["Si", 0.1673, 0.7034, 0.8558], ["Si", 0.9688, 0.5484, 0.8318], ["O", 0.2231, 0.6707, 0.6864], ["O", 0.3139, 0.9791, 0.9594], ["Si", 0.7218, 0.8755, 0.8218], ["O", 0.7522, 0.8511, 0.6794], ["O", 0.0598, 0.7204, 0.5827], ["O", 0.588, 0.159, 0.5374], ["Si", 0.6262, 0.1389, 0.5822], ["Hf", 0.9173, 0.0585, 0.5748], ["Hf", 0.11, 0.705, 0.6461], ["O", 0.7882, 0.4608, 0.9586], ["O", 0.205, 0.7028, 0.9024], ["O", 0.8649, 0.3998, 0.4174], ["O", 0.972, 0.2793, 0.6717], ["O", 0.5066, 0.8114, 0.9615], ["O", 0.8428, 0.9417, 0.8429], ["O", 0.8939, 0.3833, 0.4979], ["Si", 0.8353, 0.7458, 0.6651], ["O", 0.7088, 0.1001, 0.7484], ["O", 0.8102, 0.619, 0.6881], ["Hf", 0.4387, 0.6553, 0.6015], ["Si", 0.5987, 0.7822, 0.5312], ["O", 0.5358, 0.0493, 0.6772], ["O", 0.0449, 0.5403, 0.6413], ["Hf", 0.4286, 0.8304, 0.8332], ["O", 0.5763, 0.1938, 0.8144], ["O", 0.3986, 0.3529, 0.9814], ["O", 0.3656, 0.8759, 0.4234], ["Si", 0.1981, 0.9985, 0.5405], ["O", 0.4985, 0.0575, 0.4521], ["O", 0.1006, 0.0059, 0.4319], ["O", 0.7274, 0.233, 0.4513], ["O", 0.65, 0.267, 0.6026], ["O", 0.1882, 0.8566, 0.6318], ["O", 0.231, 0.5186, 0.9534], ["Hf", 0.8736, 0.2131, 0.4853], ["Si", 0.533, 0.7729, 0.747], ["O", 0.279, 0.6634, 0.579], ["O", 0.3315, 0.0465, 0.5355], ["Si", 0.71, 0.5718, 0.7202], ["O", 0.3811, 0.9609, 0.7965], ["O", 0.7404, 0.0525, 0.5834], ["O", 0.757, 0.0167, 0.9568], ["O", 0.6022, 0.9535, 0.8224], ["O", 0.9793, 0.0671, 0.6329], ["O", 0.6534, 0.6168, 0.904], ["O", 0.4985, 0.5016, 0.6147], ["O", 0.0338, 0.556, 0.453], ["O", 0.2948, 0.723, 0.8362], ["Si", 0.3634, 0.6635, 0.6906], ["Hf", 0.6855, 0.0003, 0.6973], ["O", 0.973, 0.7737, 0.6712], ["O", 0.5113, 0.7954, 0.887], ["O", 0.4006, 0.5249, 0.6921], ["Si", 0.4538, 0.1233, 0.6471], ["O", 0.7918, 0.4283, 0.6356], ["O", 0.2017, 0.1149, 0.9026], ["O", 0.9464, 0.0906, 0.7456], ["O", 0.0516, 0.6703, 0.961], ["O", 0.9622, 0.1298, 0.8712], ["O", 0.1301, 0.052, 0.5031], ["O", 0.0191, 0.2052, 0.4553], ["O", 0.8161, 0.7237, 0.6191], ["O", 0.2015, 0.7152, 0.4472], ["O", 0.1121, 0.016, 0.6967], ["Si", 0.2976, 0.0801, 0.7887], ["Hf", 0.1602, 0.017, 0.6412], ["Hf", 0.4816, 0.0582, 0.5085], ["O", 0.5929, 0.1582, 0.9845], ["O", 0.7429, 0.7815, 0.5292], ["Hf", 0.8537, 0.8676, 0.4888], ["O", 0.9316, 0.6617, 0.8065], ["O", 0.5529, 0.6897, 0.4986], ["O", 0.5117, 0.0916, 0.6052], ["Hf", 0.5891, 0.2075, 0.8688], ["Si", 0.6444, 0.6202, 0.4711], ["O", 0.8375, 0.2979, 0.7544], ["Si", 0.1863, 0.6535, 0.9465], ["O", 0.5534, 0.9099, 0.5193], ["Si", 0.8353, 0.1601, 0.7637], ["O", 0.1243, 0.0398, 0.5784], ["O", 0.8705, 0.2342, 0.6076], ["O", 0.8916, 0.5876, 0.5395], ["O", 0.9208, 0.898, 0.5466], ["O", 0.9701, 0.4655, 0.7254], ["O", 0.388, 0.3774, 0.4273], ["O", 0.7351, 0.7266, 0.4533], ["O", 0.4252, 0.7199, 0.652], ["O", 0.9567, 0.9497, 0.9272], ["O", 0.7906, 0.12, 0.6729], ["O", 0.4092, 0.7425, 0.7262], ["Si", 0.8433, 0.0867, 0.8514], ["Hf", 0.9339, 0.4517, 0.6701], ["O", 0.2481, 0.1841, 0.4512], ["O", 0.1175, 0.1038, 0.9829], ["Si", 0.093, 0.6708, 0.4738], ["Hf", 0.5443, 0.0656, 0.7779], ["Si", 0.6501, 0.7521, 0.8915], ["O", 0.8756, 0.8772, 0.4226], ["O", 0.8334, 0.1455, 0.8096], ["Hf", 0.755, 0.4814, 0.9033], ["O", 0.7426, 0.8287, 0.9166], ["O", 0.862, 0.8224, 0.9815], ["Hf", 0.8855, 0.7326, 0.5685], ["Hf", 0.3685, 0.8431, 0.9304], ["O", 0.9744, 0.2404, 0.9502], ["O", 0.1493, 0.6411, 0.5158], ["O", 0.6306, 0.6242, 0.9878], ["O", 0.2762, 0.7424, 0.9676], ["O", 0.8867, 0.5213, 0.8691], ["Si", 0.7719, 0.3403, 0.6005], ["Si", 0.9016, 0.1762, 0.6508], ["O", 0.172, 0.0689, 0.7684], ["O", 0.278, 0.1272, 0.8323], ["O", 0.7291, 0.1107, 0.8774], ["O", 0.788, 0.8486, 0.7826], ["O", 0.9953, 0.7714, 0.4809], ["Si", 0.0698, 0.0145, 0.7403], ["O", 0.7741, 0.5199, 0.7581], ["O", 0.5741, 0.9111, 0.7403], ["O", 0.396, 0.1471, 0.7631], ["Si", 0.1257, 0.1142, 0.4616], ["O", 0.5757, 0.5613, 0.4358], ["Hf", 0.5109, 0.4245, 0.6646], ["Si", 0.3136, 0.0869, 0.8758], ["Si", 0.1748, 0.722, 0.5535], ["O", 0.5146, 0.75, 0.7923], ["O", 0.463, 0.2605, 0.6597], ["Si", 0.8223, 0.4747, 0.5227], ["Si", 0.8877, 0.4311, 0.7609], ["Hf", 0.9581, 0.8284, 0.8034], ["O", 0.8393, 0.0307, 0.4814], ["O", 0.9542, 0.4381, 0.8022], ["O", 0.9261, 0.1752, 0.5373], ["O", 0.0805, 0.8111, 0.8453], ["O", 0.2037, 0.8547, 0.5393], ["O", 0.6434, 0.4662, 0.6986], ["Hf", 0.0398, 0.1036, 0.9203], ["O", 0.5563, 0.7428, 0.5728], ["Si", 0.8323, 0.9022, 0.9437]]}, "definitions": "The barrier for holes is the channel's valence edge less the insulator's, and that for electrons is the insulator's conduction edge less the channel's. By our own rule, the glass's valence edge passes over one filled level for every 20 anions, which in oxides usually puts it 0.2 to 0.7 eV under the highest, and with nitrogen can put it further. Its conduction edge passes over up to as many empty levels that are spread over fewer than ten atoms.", "run_times": ["r²SCAN and HSE06 on the channel's crystal in our DFT code (8 atoms): 44 s on 16 vCPUs (Intel Xeon).", "melt, quench and vibrations of the glass with PET-MAD, 6 runs (105 atoms): 2,410 to 2,754 s each on 4 vCPUs (AMD EPYC).", "r²SCAN relaxation of the glass in our DFT code, 6 runs (105 atoms): 123 to 707 s each on 16 vCPUs (AMD EPYC, Intel Xeon).", "levels of the glass in our DFT code, once with HSE06 and twice with dielectric-dependent PBE0, 6 runs (105 atoms): 325 to 522 s each on 16 vCPUs (AMD EPYC).", "melt and quench of the insulator on the channel with PET-MAD, 10 runs (239 atoms): 685 to 4,599 s each on 16 vCPUs (AMD EPYC, Intel Xeon).", "r²SCAN relaxation of the stack in our DFT code, 10 runs (239 atoms): 248 to 460 s each on 16 vCPUs (AMD EPYC, Intel Xeon)."]}